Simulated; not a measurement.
{"reaction": "[Si(C₂HO₄)(OH)₃(H₂O)] + C₂H₂O₄ ⇌ [Si(C₂O₄)₂(H₂O)₂] + 2 H₂O", "what": "Exchange of hydroxide, oxide or water for C₂H₂O₄, to give Si(IV) with 2 × oxalate, at a net charge of 0", "ligand": {"name": "oxalate", "as_a_neutral_molecule": "C₂H₂O₄", "SMILES_without_its_movable_protons,_and_with_its_donors_numbered": "[O-:1]C(=[O:2])C([O-:3])=[O:4]"}, "about": "An equilibrium in water at 25 °C and infinite dilution, of the sort that decides what wet etches, cleans and polishes dissolve and keep in solution. A complex here has one central atom, and is given in its lowest form found, with whatever number of bound waters that has. Ions and ligands are crossed to fill series, so many of these species would really precipitate, polymerise or react further, or form too slowly to be seen, and none of that is considered.", "series": ["Exchange of hydroxide, oxide or water for C₂H₂O₄, to give M(IV) with 2 × oxalate, at a net charge of 0", "Exchange of hydroxide, oxide or water for L, with a charge of 0, to give Si(IV) with 2 × L, at a net charge of 0", "Exchange of hydroxide, oxide or water for C₂H₂O₄, to give Si(IV) with n × oxalate, at a net charge of 0", "Exchange of hydroxide, oxide or water for C₂H₂O₄, to give Si(IV) with 2 × oxalate, at a net charge of q"], "method": {"solvent": "There are two models of the water, both inside a continuum. The fuller one gives each solute 12 explicit outer waters, beyond any that are bound to its centre. The other has no outer waters. The continuum has no hydrogen bonds, and hydrates small or highly charged ions too weakly, so without outer waters a reaction that neutralises charge is often too favourable by many powers of ten.", "structures": "The learned potential OrbMol-v2, with a cheap continuum and corrections from DFT, searched the number of bound waters, the donors, the protons' places, the shape and the conformation. The lowest forms were then relaxed in B3LYP-D4 by PySCF, in C-PCM water with SMD's radii, with def2-SVP on H to F, def2-TZVP on heavier atoms (less the main groups' f functions), and diffuse functions on N, chalcogens and halogens. They were ranked by their free energy in ωB97M-V, the main method, less 8 kJ/mol for each bound water, which is our estimate of its gain from outer waters. The lowest was given outer waters, as were any close second and any likely form with one or two more bound waters, which may last only among outer ones. The lowest of those was then taken, by that method and the potential's vibrations, or by DFT's own where those were in doubt. It's used in every method. The model with no outer waters uses the form from which that cluster was begun, which needn't be its own lowest. Except under its clusters, a species is described below as it is with no outer waters.", "outer_waters": "The learned potential searched about 250 arrangements of the outer waters on that form, and B3LYP-D4 relaxed the whole of the likeliest cluster in which the solute keeps its protons and ligands. Its vibrations are from one-sided differences of DFT's forces, less the potential's estimate of their anharmonic error. A solute X has the chemical potential of X(H₂O)₁₂, less that of (H₂O)₁₂ at a twelfth of the liquid's concentration. One minimum so stands for the liquid's many arrangements. Bound waters may come off as it relaxes, which leaves more than 12 outer ones, and those further ones are subtracted at water's own chemical potential. The solute's conformation isn't searched again among the waters, so it may keep an inner hydrogen bond that they would really open. A free ligand, or an ion with only water's ligands, usually has the mean of two or three independent searches. Any CCSD(T) value with outer waters is ωB97M-V's, plus what CCSD(T) changes in the reaction without them, in which each proton is for this counted as H₃O⁺ less H₂O. There is none if a species has another form among the waters.", "free_energies": "All methods share the terms for nuclear motion: a rigid rotor with B3LYP-D4's unscaled harmonic vibrations, from differences of its forces, with Grimme's free-rotor entropy for modes under about 100 cm⁻¹. Small imaginary wavenumbers, which waters' nearly free turns often give, count as real. The terms include the spin's multiplicity and the symmetry number, which for a complex and its clusters is that of its donors on the nearest ideal polyhedron, halved if it's chiral and its ligand isn't. A linear complex has the whole molecule's, if that is larger. Other forms, conformers and orbital degeneracy aren't counted. Solutes are at 1 mol/L, and water is the pure liquid.", "energies": "Final energies are single points by PySCF, in the def2-TZVPD basis with density fitting, in SMD's continuum of water at 25 °C, with SMD18's radii for Br and I and at least 2 Å for each metal. Elements past Kr have def2's scalar-relativistic core potentials, and there is no other relativity, no spin–orbit coupling and no counterpoise correction. The second continuum is C-PCM, with 1.2 times the van der Waals radii (1.32 Å for H, and at least 2.4 Å for metals) and no surface tensions. The values in a vacuum are on the same structures. There most ions with two or more negative charges don't bind their last electrons, which only the basis holds in. CCSD(T) is a composite estimate of its basis limit in a vacuum, with ωB97M-V's solvation energy added: Hartree–Fock in quadruple zeta, MP2's correlation extrapolated from triple and quadruple zeta (both by PySCF), and Psi4's DLPNO-CCSD(T) less its local MP2 in triple zeta, with its normal cut-offs, but for a tight one on pairs and looser ones on triples. The bases are jun-cc-pV(n+d)Z for H, B to F and Al to Cl, cc-pwCVnZ for the d block, and aug-cc-pwCVnZ less its highest diffuse shell for the heavier p block, with core potentials from Cu on. The d block's outer cores and the heavier p block's d shells are correlated, and other cores are frozen. On 14 small reactions of ours, the local approximation was 0.014 eV (0.6% of their mean size) from canonical CCSD(T) on average, and at most 0.04 eV (3%), and bound every complex a little too weakly.", "water": "With outer waters, a water molecule's chemical potential is the step from (H₂O)₁₂ to (H₂O)₁₃, by the means of about 16 searches of each. Without them, it's that of one molecule in the continuum, at 55.34 mol/L.", "properties": "Charges, spins and Wiberg's bond orders are of ωB97M-V's orbitals in SMD, in intrinsic atomic orbitals that are built on the free atoms' Hartree–Fock orbitals. The frontier levels are that calculation's too, where the lowest empty one is often a diffuse state, and the dipole is about the centre of mass.", "tests": "Of 464 species that were searched again with twice the starts, 13 came out over 14 kJ/mol lower with outer waters, which is 2.5 powers of ten in a constant, and 13 as much higher. The largest fall was 25 kJ/mol. Of 925 searches of outer waters on ions that had several, 1 ended over 25 kJ/mol above their middle one, or the lower of two. Such a stray is left out, but wouldn't be noticed in a complex with a ligand, which nearly always has only one. In 189 reactions with no outer waters, ωB97M-V/def2-QZVPPD was 2.9 kJ/mol from the main method on average (4.2% of their free energies' mean size). In 189 reactions with no outer waters, ωB97M-V by Psi4 was 0.9 kJ/mol from the main method on average (1.3% of their free energies' mean size).", "runs": "The runs below include those on rival forms, whose warnings needn't apply to the forms that are used."}, "free_energy's_parts_kJ_per_mol": {"ωB97M-V energy in a vacuum": 160.6, "ωB97M-V SMD solvation": -157.4, "B3LYP-D4 nuclear motion, with spin and symmetry": -8.6, "total with no outer waters": -5.3, "ωB97M-V change to the model with outer waters": -40.4, "total with 12 outer waters": -45.8}, "species": [{"species": "[Si(C₂HO₄)(OH)₃(H₂O)]", "spin": "singlet", "coordination_number": 5, "shape": "trigonal bipyramidal", "opposite_each_other": ["H₂O and carboxyl O of C₂HO₄"], "bonds_to_the_centre": [{"donor": "carboxyl O of C₂HO₄", "B3LYP-D4_lengths_Å": [1.807], "ωB97M-V_bond_orders": [0.48]}, {"donor": "OH", "B3LYP-D4_lengths_Å": [1.643, 1.645, 1.647], "ωB97M-V_bond_orders": [0.75, 0.74, 0.73]}, {"donor": "H₂O", "B3LYP-D4_lengths_Å": [2.0], "ωB97M-V_bond_orders": [0.33]}], "ωB97M-V_charges_e": {"Si": 1.9, "C₂HO₄": -0.61, "OH, on average": -0.5, "H₂O": 0.22}, "the_ligands'_movable_protons_are_on": {"carboxyl O": 1}, "most_positive_proton": {"on": "O", "ωB97M-V_charge_e": 0.45, "B3LYP-D4_bond_length_Å": 0.974}, "ωB97M-V_levels_eV": {"highest filled": -10.664, "lowest empty": 0.392}, "ωB97M-V_dipole_D": 9.14, "ωB97M-V_SMD_solvation_energy_kJ_per_mol": -103.3, "CCSD_T1_diagnostic": 0.0142, "B3LYP-D4_zero_point_energy_kJ_per_mol": 283.1, "symmetry_number": 3, "searched": {"relaxations by the learned potential": 660, "constitutions ranked by DFT": 38, "forms that DFT began to relax": 12}, "other_forms": [{"form": "[Si(C₂HO₄)(OH)₃]", "spin": "singlet", "shape": "tetrahedral", "donors": {"carboxyl O of C₂HO₄": 1, "OH": 3}, "the_ligands'_movable_protons_are_on": {"carboxyl O": 1}}, {"form": "[Si(C₂O₄)(OH)₂(H₂O)₂]", "spin": "singlet", "shape": "octahedral", "donors": {"carboxyl O of C₂O₄": 2, "OH": 2, "H₂O": 2}}], "forms_compared_with_outer_waters": {"about": "Each is from its own search, and as DFT left it. Their free energies are by ωB97M-V and the learned potential's vibrations, and are unsure by about 10 kJ/mol. ", "forms": [{"form": "[Si(C₂HO₄)(OH)₃(H₂O)]", "spin": "singlet", "shape": "trigonal bipyramidal", "donors": {"carboxyl O of C₂HO₄": 1, "OH": 3, "H₂O": 1}, "the_ligands'_movable_protons_are_on": {"carboxyl O": 1}, "free_energy_kJ_per_mol": 0}, {"form": "[Si(C₂HO₄)(OH)₃]", "spin": "singlet", "shape": "tetrahedral", "donors": {"carboxyl O of C₂HO₄": 1, "OH": 3}, "the_ligands'_movable_protons_are_on": {"carboxyl O": 1}, "free_energy_kJ_per_mol": 8}]}, "its_clusters_with_outer_waters": [{"hydrogen_bonds_given_to_the_outer_waters": 5, "hydrogen_bonds_taken_from_them": 5, "ωB97M-V_charge_on_them_e": 0.21, "B3LYP-D4_bonds_to_the_centre_Å": {"carboxyl O of C₂HO₄": [1.845], "OH": [1.642, 1.657, 1.663], "H₂O": [1.865]}, "ωB97M-V_chemical_potential_less_that_with_no_outer_waters_kJ_per_mol": -13.3}]}, {"species": "C₂H₂O₄", "spin": "singlet", "the_ligands'_movable_protons_are_on": {"carboxyl O": 2}, "most_positive_proton": {"on": "O", "ωB97M-V_charge_e": 0.444, "B3LYP-D4_bond_length_Å": 0.978}, "ωB97M-V_most_negative_donor's_charge_e": -0.55, "ωB97M-V_levels_eV": {"highest filled": -10.83, "lowest empty": 0.26}, "ωB97M-V_dipole_D": 4.28, "ωB97M-V_SMD_solvation_energy_kJ_per_mol": -45.9, "CCSD_T1_diagnostic": 0.0162, "B3LYP-D4_zero_point_energy_kJ_per_mol": 126.8, "symmetry_number": 1, "searched": {"relaxations by the learned potential": 176, "constitutions ranked by DFT": 1, "forms that DFT began to relax": 4}, "its_clusters_with_outer_waters": [{"hydrogen_bonds_given_to_the_outer_waters": 2, "hydrogen_bonds_taken_from_them": 3, "ωB97M-V_charge_on_them_e": 0.19, "ωB97M-V_chemical_potential_less_that_with_no_outer_waters_kJ_per_mol": -1.9}, {"hydrogen_bonds_given_to_the_outer_waters": 2, "hydrogen_bonds_taken_from_them": 2, "ωB97M-V_charge_on_them_e": 0.16, "ωB97M-V_chemical_potential_less_that_with_no_outer_waters_kJ_per_mol": -6.9}, {"hydrogen_bonds_given_to_the_outer_waters": 2, "hydrogen_bonds_taken_from_them": 4, "ωB97M-V_charge_on_them_e": 0.23, "ωB97M-V_chemical_potential_less_that_with_no_outer_waters_kJ_per_mol": -8.8}]}, {"species": "[Si(C₂O₄)₂(H₂O)₂]", "spin": "singlet", "coordination_number": 6, "shape": "octahedral", "opposite_each_other": ["H₂O and carboxyl O of C₂O₄", "H₂O and carboxyl O of C₂O₄", "carboxyl O of C₂O₄ and carboxyl O of C₂O₄"], "bonds_to_the_centre": [{"donor": "carboxyl O of C₂O₄", "B3LYP-D4_lengths_Å": [1.737, 1.738, 1.763, 1.764], "ωB97M-V_bond_orders": [0.54, 0.54, 0.52, 0.52]}, {"donor": "H₂O", "B3LYP-D4_lengths_Å": [1.856, 1.859], "ωB97M-V_bond_orders": [0.43, 0.42]}], "ωB97M-V_charges_e": {"Si": 1.88, "C₂O₄, on average": -1.23, "H₂O, on average": 0.28}, "most_positive_proton": {"on": "O", "ωB97M-V_charge_e": 0.472, "B3LYP-D4_bond_length_Å": 0.976}, "ωB97M-V_levels_eV": {"highest filled": -10.703, "lowest empty": 0.249}, "ωB97M-V_dipole_D": 20.31, "ωB97M-V_SMD_solvation_energy_kJ_per_mol": -245.0, "CCSD_T1_diagnostic": 0.0155, "B3LYP-D4_zero_point_energy_kJ_per_mol": 285.7, "symmetry_number": 1.0, "searched": {"relaxations by the learned potential": 924, "constitutions ranked by DFT": 79, "forms that DFT began to relax": 12}, "other_forms": [{"form": "[Si(C₂HO₄)(C₂O₄)(OH)(H₂O)₂]", "spin": "singlet", "shape": "octahedral", "donors": {"carboxyl O of C₂HO₄": 1, "carboxyl O of C₂O₄": 2, "H₂O": 2, "OH": 1}, "the_ligands'_movable_protons_are_on": {"carboxyl O": 1}}], "B3LYP-D4_harmonic_wavenumbers_cm⁻¹": "56 73 76 99 119 172 194 235 259 287 312 316 334 350 356 358 365 416 432 437 480 486 528 577 582 622 624 657 684 783 829 833 842 844 872 930 940 1214 1240 1312 1348 1593 1599 1793 1795 1819 1832 3675 3687 3745 3754", "B3LYP-D4_atoms_Å": "Si 0.000 0.000 0.000; O 1.475 -0.767 0.587; C 1.297 -1.907 1.212; O 2.165 -2.611 1.675; C -0.217 -2.246 1.284; O -0.924 -1.296 0.697; O -0.670 -3.235 1.805; O 0.112 -0.764 -1.586; C 0.738 -0.060 -2.500; O 0.943 -0.395 -3.643; C 1.193 1.301 -1.907; O 0.825 1.389 -0.639; O 1.790 2.149 -2.522; O -0.123 0.941 1.599; O -1.627 0.746 -0.492; H 0.250 1.841 1.658; H -0.937 0.905 2.135; H -2.463 0.316 -0.229; H -1.756 1.713 -0.495", "forms_compared_with_outer_waters": {"about": "Each is from its own search, and as DFT left it. Their free energies are by ωB97M-V and the learned potential's vibrations, and are unsure by about 10 kJ/mol. ", "forms": [{"form": "[Si(C₂O₄)₂(H₂O)₂]", "spin": "singlet", "shape": "octahedral", "donors": {"carboxyl O of C₂O₄": 4, "H₂O": 2}, "free_energy_kJ_per_mol": 0}, {"form": "[Si(C₂HO₄)(C₂O₄)(OH)(H₂O)₂]", "spin": "singlet", "shape": "octahedral", "donors": {"carboxyl O of C₂HO₄": 1, "carboxyl O of C₂O₄": 2, "H₂O": 2, "OH": 1}, "the_ligands'_movable_protons_are_on": {"carboxyl O": 1}, "free_energy_kJ_per_mol": 27}]}, "its_clusters_with_outer_waters": [{"hydrogen_bonds_given_to_the_outer_waters": 4, "hydrogen_bonds_taken_from_them": 5, "ωB97M-V_charge_on_them_e": 0.44, "B3LYP-D4_bonds_to_the_centre_Å": {"carboxyl O of C₂O₄": [1.752, 1.758, 1.808, 1.816], "H₂O": [1.778, 1.79]}, "ωB97M-V_chemical_potential_less_that_with_no_outer_waters_kJ_per_mol": -77.7}], "the_first_cluster's_B3LYP-D4_atoms_Å": "Si 0.000 0.000 0.000; O 1.438 -1.106 0.078; C 1.226 -2.251 0.656; O 2.042 -3.138 0.823; C -0.244 -2.350 1.135; O -0.898 -1.265 0.827; O -0.717 -3.309 1.712; O -0.408 -0.708 -1.613; C 0.042 -0.047 -2.641; O -0.126 -0.325 -3.811; C 0.849 1.190 -2.168; O 0.920 1.216 -0.862; O 1.333 2.022 -2.907; O 0.507 0.745 1.546; O -1.486 0.976 -0.046; H 1.044 1.658 1.518; H -0.220 0.844 2.255; H -2.255 0.667 0.530; H -1.413 2.044 0.030; O -1.378 1.068 3.281; H -2.201 0.760 2.824; H -1.305 0.553 4.100; O -3.508 -2.484 1.981; H -3.887 -2.752 2.833; H -2.599 -2.849 1.980; O 4.356 2.410 1.569; H 4.312 1.424 1.458; H 4.810 2.551 2.414; O 2.144 -3.369 3.723; H 1.313 -3.691 4.105; H 2.078 -3.584 2.774; O 4.062 -0.282 1.291; H 3.544 -0.460 2.115; H 3.411 -0.442 0.586; O -1.344 3.444 0.154; H -1.198 3.621 1.120; H -0.508 3.754 -0.278; O 1.723 2.937 1.550; H 1.570 3.404 0.691; H 2.707 2.796 1.613; O 1.106 4.189 -0.822; H 1.333 5.134 -0.997; H 1.365 3.682 -1.613; O -3.357 0.205 1.630; H -3.463 -0.778 1.747; H -4.249 0.582 1.585; O 2.391 -0.607 3.454; H 2.224 -1.569 3.582; H 1.641 -0.277 2.929; O -0.696 3.757 2.809; H 0.245 3.605 2.588; H -1.001 2.881 3.124; O 1.716 6.826 -1.258; H 2.469 7.119 -0.721; H 0.987 7.408 -0.991"}], "run_times": ["a search by a learned potential (OrbMol-v2, with a cheap continuum), with single points by B3LYP-D4 in C-PCM water in PySCF, 2 runs (20 to 25 atoms): 234 to 355 s each on 16 vCPUs (AMD EPYC, Intel Xeon).", "relaxation of the likeliest forms by B3LYP-D4 in C-PCM water, in PySCF, 5 runs (17 to 22 atoms): 52 to 605 s each on 8 vCPUs (AMD EPYC, Intel Xeon).", "a search by a learned potential (OrbMol-v2, with a cheap continuum), with single points and forces by B3LYP-D4 in C-PCM water in PySCF, 4 runs (20 to 25 atoms): 266 to 887 s each on 16 vCPUs (AMD EPYC, Intel Xeon).", "a search by a learned potential (OrbMol-v2, with a cheap continuum), with single points by B3LYP-D4 in C-PCM water in PySCF, 2 runs (3 to 8 atoms): 18 to 63 s each on 8 vCPUs (AMD EPYC).", "relaxation of the likeliest forms by B3LYP-D4 in C-PCM water, in PySCF, 2 runs (3 to 8 atoms): 17 to 76 s each on 4 vCPUs (AMD EPYC).", "vibrations by B3LYP-D4 in C-PCM water, in PySCF, 2 runs (3 to 8 atoms): 5 to 92 s each on 4 vCPUs (AMD EPYC).", "def2-TZVPD single points in PySCF, in four functionals in SMD water, and in ωB97M-V also in C-PCM and a vacuum, 12 runs (3 to 19 atoms): 11 to 994 s each on 4 vCPUs (AMD EPYC).", "vibrations by B3LYP-D4 in C-PCM water, in PySCF, 5 runs (14 to 22 atoms): 130 to 626 s each on 16 vCPUs (AMD EPYC, Intel Xeon).", "a search for forms with more bound waters by a learned potential (OrbMol-v2, with a cheap continuum), with single points by B3LYP-D4 in C-PCM water in PySCF (20 atoms): 49 s on 8 vCPUs (Intel Xeon).", "a search of outer waters by a learned potential (OrbMol-v2, with a cheap continuum), 7 runs (44 to 58 atoms): 692 to 1,486 s each on 32 vCPUs (AMD EPYC, Intel Xeon).", "relaxation with outer waters by B3LYP-D4 in C-PCM water, in PySCF, 6 runs (44 to 55 atoms): 292 to 1,608 s each on 16 vCPUs (AMD EPYC, Intel Xeon).", "def2-TZVPD single points in PySCF, in three functionals in SMD water, 4 runs (44 to 50 atoms): 649 to 1,029 s each on 16 vCPUs (AMD EPYC, Intel Xeon).", "def2-TZVPD single points in PySCF, in three functionals in SMD water, 3 runs (53 to 58 atoms): 728 to 1,432 s each on 32 vCPUs (AMD EPYC, Intel Xeon).", "vibrations with outer waters by B3LYP-D4 in C-PCM water, in PySCF, 8 runs (44 to 55 atoms): 1,257 to 2,351 s each on 32 vCPUs (AMD EPYC, Intel Xeon).", "def2-TZVPD single points in PySCF, in four functionals in SMD water, and in ωB97M-V also in C-PCM and a vacuum, 2 runs (22 atoms): 495 to 627 s each on 8 vCPUs (AMD EPYC).", "relaxation with outer waters by B3LYP-D4 in C-PCM water, in PySCF (58 atoms): 940 s on 32 vCPUs (AMD EPYC)."]}